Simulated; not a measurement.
{"defect": "interstitial O", "place": "0.3 Å into the amorphous SiO₂ from interface 2, amorphous Al₂O₃ over amorphous SiO₂", "stack": "amorphous Al₂O₃ on amorphous SiO₂", "series": ["interstitial O in a stack of amorphous Al₂O₃ on amorphous SiO₂, by its depth at interface 2, amorphous Al₂O₃ over amorphous SiO₂"], "model": "The clean cell has 235 atoms and is 11.0 × 11.0 Å in the plane. It repeats 11 Å of amorphous Al₂O₃ and 13 Å of amorphous SiO₂, with no vacuum. The periodic stack has 11 Å of amorphous Al₂O₃ and 13 Å of amorphous SiO₂, with two abrupt interfaces and no hydrogen. Both glasses were melted and quenched together, with walls to keep their cations from mixing, on the learned potential NEP89, and then annealed on the learned potential PET-MAD, while a restraint kept the layers from polarising along the normal. This one was chosen from 8 that r²SCAN relaxed, by their energies, gaps, built-in fields and odd coordinations. r²SCAN aged it by keeping whichever of 140 local disturbances lowered it, and relaxed its atoms and its period at a fixed area. It is one model of many possible local structures.", "method": "Plane-wave PAW DFT in our DFT code, with waves that fade out about a cutoff of 510 eV and end at 561, the one k-point (¼, ¼, ¼) and 0.01 eV of Gaussian smearing. The meta-GGA r²SCAN and the screened hybrid HSE06 each relaxed all the atoms, at a fixed lattice. The learned potential PET-MAD, which knows no charge, relaxed 166 starts near this site and proposed 32 forms. Rough neutral single points, and then the relaxed states' orbitals, suggested which charges could be stable with the Fermi level between about -0.5 and 7.0 eV on HSE06's scale below. No charge past ±4 was tried, nor past ±2 in a cell that differs from the clean one only by an O atom or an added H. r²SCAN relaxed the likeliest forms, and some that were built by rule, with the charge 0, −1 or −2. In each charge that it held, it also relaxed any new form among the lowest two that another learned potential found from those forms and 32 or more distortions. That search had two rounds, whose starts and forms are counted together, repeats included. The second had more and other distortions, and handed up to twice as many forms to r²SCAN. HSE06 relaxed the lowest of them and further starts, with the charge +1, 0, −1 or −2. Each charge's lowest state was then solved again, in every functional, with a free spin and a search for lower electronic states. A charge counts only if it stays at the defect. Its periodic images are removed by this study's own solution of Komsa and Pasquarello's model, with a Gaussian charge and a fitted dipole between layers of calculated permittivity, lined up at the far atoms. As a check, HSE06 relaxed each state again in a cell of twice the area, without that search. A layer's band edges are calculated apart, in the same functional on a k-mesh, and lined up by the potential at its inner atoms. They are the bulk material's, and lack a thin layer's confinement, though a monolayer's are those of the lone sheet. A crystal's have r²SCAN's shift from spin–orbit coupling, which nothing else has, and a glass's lie in the tails of its bands. No energy has vibrations or temperature.", "known_errors": "Against 10 measured levels of dangling bonds at Si and SiC under SiO₂, HSE06 was 0.58 eV off on average (28% of the gap). That failed our check, as it did no better between like cases than predicting no change. On Si its +1/0 levels were on average 0.31 eV too low (28%), and its 0/−1 levels 0.13 eV too high (12%). On SiC those of a C adatom over a second-layer C, which may not be the measured centre, were 2.01 eV too high (62%). Against 46 measured levels of main-group defects in bulk crystals, placed in the middle of such stacks' channels, HSE06 gave a value for 43, and was 0.13 eV off on average (7% of the gap). That missed our marks, but beat predicting no change between like cases. Against 24 measured levels of transition metals placed likewise, HSE06 was 0.18 eV off on average (13% of the gap). That passed our check. Against 9 measured levels in insulators, which are less surely assigned, HSE06 gave a value for 7, and was 0.54 eV off on average (8% of the insulator's calculated gap), mostly too low. That missed our marks, but beat predicting no change between like cases. Against 36 measured valence offsets at insulators, HSE06 was 0.73 eV off on average (36% of their size), mostly too low. That missed our marks, but beat predicting no change between like cases. HSE06's isotropic hyperfine couplings were a median of 22% from 9 measured ones. That missed our marks, but beat predicting no change between like cases. A 4×4 k-mesh moved r²SCAN's formation energies of seven defects by up to 0.03 eV (about 1%) in a stack on Si that is 12 Å wide, and a Si vacancy's by 0.18 eV (about 5%) in one of 11 Å. The search for forms had one round unless the method says two, and it can miss a lower one, above all in a glass. After one round, a harder search put some charge over 0.1 eV lower in r²SCAN in 18 of 70 random defects, by 0.55 eV on average (19% of those formation energies) and up to 1.3. After two, a third round did so in 8 of 50 others, by 0.47 eV on average (23% of those formation energies) and up to 1.0. A state with fewer than two unpaired electrons had our DFT code's light search for lower electronic states, and its standard one lowered none of 180 such states. In 139 defects, VASP's r²SCAN levels on the same structures differed by 0.02 eV on average (0.8% of the first layer's HSE06 gap).", "notes": ["In charge 0 the atoms ended in different forms in HSE06 and r²SCAN, so part of their difference is one of structure.", "The defect may have further levels in its own layer's wider gap, since a charge whose orbital lies in the bands of amorphous Al₂O₃ can't be kept on it here.", "In charge −1 it lies 2.3 Å into the amorphous Al₂O₃ from interface 2, amorphous Al₂O₃ over amorphous SiO₂.", "In charge −2 it lies 2.5 Å into the amorphous Al₂O₃ from interface 2, amorphous Al₂O₃ over amorphous SiO₂.", "In the cell of twice the area, the stack rearranged far from the defect in charge −1 and −2, so that gives no check."], "conventions": "Edges, levels and orbitals count from each functional's own valence edge of amorphous Al₂O₃, where that layer comes nearest to the defect. A formation energy has the Fermi level there, and exchanges atoms with O₂ molecules. Atoms keep their numbers in the clean stack. The near atoms' places count from the defect's centre, with z across the layers. Each is at its periodic image nearest that, so a bond may cross the cell's edge. An IAO charge is an atom's charge in our DFT code's intrinsic atomic orbitals. A distortion includes any shift of whole layers against each other, which so small a cell can exaggerate.", "band_edges_eV": {"HSE06": {"amorphous Al₂O₃": {"valence": 0.0, "conduction": 5.44}, "amorphous SiO₂": {"valence": -0.48, "conduction": 6.99}}, "HISS": {"amorphous Al₂O₃": {"valence": 0.0, "conduction": 6.51}, "amorphous SiO₂": {"valence": -0.54, "conduction": 8.0}}, "TASK": {"amorphous Al₂O₃": {"valence": 0.0, "conduction": 6.12}, "amorphous SiO₂": {"valence": -0.61, "conduction": 7.89}}, "r²SCAN": {"amorphous Al₂O₃": {"valence": 0.0, "conduction": 4.37}, "amorphous SiO₂": {"valence": -0.47, "conduction": 5.89}}}, "lowest held charges as the Fermi level rises through the gap of amorphous Al₂O₃": {"HSE06": ["0", "−2"], "HISS": ["0", "−2"], "TASK": ["0", "−2"], "r²SCAN": ["0", "−2"]}, "charge_transition_levels": [{"charges": "0/−1", "eV": {"HSE06": 2.2, "HISS": 2.92, "TASK": 1.12, "r²SCAN": 1.06}, "against amorphous Al₂O₃": {"in the gap": ["HSE06", "HISS", "TASK", "r²SCAN"]}, "in_HSE06": {"both_charges_can_be_the_lowest": false, "note": "The two charges differ in their bonds, so the distortion and any relaxation energy include that rebonding, which may have a barrier.", "from the edges of amorphous Al₂O₃, eV": {"over_valence": 2.2, "under_conduction": 3.24}, "from the edges of amorphous SiO₂, eV": {"over_valence": 2.68, "under_conduction": 4.79}}}, {"charges": "0/−2", "eV": {"HSE06": 1.91, "HISS": 2.49, "TASK": 0.98, "r²SCAN": 0.98}, "against amorphous Al₂O₃": {"in the gap": ["HSE06", "HISS", "TASK", "r²SCAN"]}, "in_HSE06": {"both_charges_can_be_the_lowest": true, "note": "The two charges differ in their bonds, so the distortion and any relaxation energy include that rebonding, which may have a barrier.", "from the edges of amorphous Al₂O₃, eV": {"over_valence": 1.91, "under_conduction": 3.53}, "from the edges of amorphous SiO₂, eV": {"over_valence": 2.39, "under_conduction": 5.08}}}, {"charges": "−1/−2", "eV": {"HSE06": 1.62, "HISS": 2.07, "TASK": 0.84, "r²SCAN": 0.91}, "against amorphous Al₂O₃": {"in the gap": ["HSE06", "HISS", "TASK", "r²SCAN"]}, "in_HSE06": {"both_charges_can_be_the_lowest": false, "note": "The two charges differ in their bonds, so the distortion and any relaxation energy include that rebonding, which may have a barrier.", "from the edges of amorphous Al₂O₃, eV": {"over_valence": 1.62, "under_conduction": 3.82}, "from the edges of amorphous SiO₂, eV": {"over_valence": 2.1, "under_conduction": 5.37}, "at the fixed atoms of charge −1": {"vertical_level_eV": 4.22, "relaxation_energy_eV": 2.6}}}], "U = E(q+1) + E(q−1) − 2E(q), in eV, by q": {"−1": {"HSE06": -0.58, "HISS": -0.85, "TASK": -0.28, "r²SCAN": -0.16}}, "charge_states": [{"charge": "0", "formation_energy_eV": {"HSE06": 1.33, "HISS": 1.32, "r²SCAN": 1.21}, "in_HSE06": {"net_spin_moment_mu_B": 0, "atoms": [{"atom": "O236", "bonds_angstrom": {"O197": 1.438, "Si155": 1.714, "Al37": 2.118}, "bond_angles_degrees": [96.3, 112.3, 150.1], "iao_charge": -0.44}, {"atom": "Al37", "bonds_angstrom": {"O101": 1.702, "O221": 1.797, "O100": 1.854, "O99": 1.92, "O236": 2.118}, "iao_charge": 1.35, "iao_charge_in_the_clean_stack": 1.35}, {"atom": "O197", "bonds_angstrom": {"O236": 1.438, "Al27": 1.761}, "bond_angles_degrees": [110.3], "iao_charge": -0.48, "iao_charge_in_the_clean_stack": -0.89}, {"atom": "Si155", "bonds_angstrom": {"O91": 1.594, "O63": 1.606, "O202": 1.616, "O236": 1.714}, "bond_angles_degrees": [100.2, 106.1, 108.1, 111.9, 112.8, 116.5], "iao_charge": 1.83, "iao_charge_in_the_clean_stack": 1.81}], "new_bonds_angstrom": {"Al37–O236": 2.12, "Si155–O236": 1.71, "O197–O236": 1.44}, "broken_bonds_angstrom": {"Al37–O197": 2.98, "Si155–O197": 2.35}, "largest_move_of_a_host_atom_angstrom": {"within 5 Å": 0.99, "beyond": 0.16}, "localised_orbitals": [{"eV": -0.18, "spin": "both", "filling": 1.0, "share_on_the_near_atoms": 0.54, "largest_shares": {"O197": 0.27, "O236": 0.2, "O92": 0.1, "O199": 0.09}}], "included_correction_for_periodic_images_eV": 0.0, "near_atoms_angstrom": {"O236": [0.0, 0.0, 0.0], "O197": [0.39, -0.64, 1.23], "Si155": [0.57, -1.24, -1.04], "Al37": [-0.66, 1.99, 0.3], "O63": [0.49, -0.48, -2.45], "O100": [1.14, 2.25, 0.67], "Al27": [-0.64, -0.11, 2.55], "O91": [-0.41, -2.47, -0.84], "O221": [-1.14, 1.46, 1.95], "O202": [2.09, -1.59, -0.61], "O101": [-1.51, 1.9, -1.17], "O168": [1.32, 1.98, -1.96], "Si139": [0.74, 0.99, -3.09], "Si153": [2.02, 2.63, -0.69], "O114": [3.03, 0.07, 1.53], "Al12": [2.83, -1.63, 0.92], "Si144": [-3.01, 1.37, -1.44], "O99": [-0.71, 3.81, 0.92]}}, "change of HSE06's formation energy in a cell of twice the area, eV": -0.01, "higher_forms_without_the_electronic_search": {"HSE06": [{"eV_higher": 0.04, "net_spin_moment_mu_B": 0, "new_bonds_angstrom": {"Al27–O236": 1.8, "Al51–O236": 1.81, "O82–O236": 1.46}, "broken_bonds_angstrom": {"Al27–O82": 2.58}}], "r²SCAN": [{"eV_higher": 0.12, "net_spin_moment_mu_B": 0, "new_bonds_angstrom": {"Al16–O123": 2.24, "Al27–O236": 1.93, "Al41–O92": 2.02, "Al48–O236": 1.86, "O67–O236": 1.46}, "broken_bonds_angstrom": {"Al48–O67": 2.44}}, {"eV_higher": 0.44, "net_spin_moment_mu_B": 0, "new_bonds_angstrom": {"Al27–O236": 1.83, "Al35–O59": 1.88, "Al51–O236": 1.84, "O82–O236": 1.5}, "broken_bonds_angstrom": {"Al27–O82": 2.56, "Al35–O227": 3.45}}, {"eV_higher": 0.79, "net_spin_moment_mu_B": 0, "new_bonds_angstrom": {"Al27–O236": 1.81, "Al37–O236": 2.08, "O197–O236": 1.46}, "broken_bonds_angstrom": {"Al27–O197": 2.68, "Al37–O197": 3.1}}]}}, {"charge": "−1", "formation_energy_eV": {"HSE06": 3.53, "HISS": 4.24, "r²SCAN": 2.27}, "in_HSE06": {"net_spin_moment_mu_B": 1, "atoms": [{"atom": "O236", "bonds_angstrom": {"Al27": 1.831, "Al51": 1.864, "Al35": 1.916}, "bond_angles_degrees": [110.6, 118.0, 124.5], "iao_charge": -0.67}, {"atom": "O82", "bonds_angstrom": {"Al16": 1.789, "Al51": 2.007, "Al27": 2.029}, "bond_angles_degrees": [97.6, 107.1, 117.8], "iao_charge": -0.66, "iao_charge_in_the_clean_stack": -0.89}, {"atom": "Al35", "bonds_angstrom": {"O234": 1.732, "O67": 1.765, "O183": 1.826, "O236": 1.916, "O59": 1.938}, "iao_charge": 1.33, "iao_charge_in_the_clean_stack": 1.36}, {"atom": "O227", "bonds_angstrom": {"Al24": 1.673, "Al48": 1.675}, "bond_angles_degrees": [152.4], "iao_charge": -0.97, "iao_charge_in_the_clean_stack": -0.91}], "new_bonds_angstrom": {"Al27–O236": 1.83, "Al35–O59": 1.94, "Al35–O236": 1.92, "Al51–O236": 1.86}, "broken_bonds_angstrom": {"Al35–O227": 3.68}, "largest_move_of_a_host_atom_angstrom": {"within 5 Å": 0.96, "beyond": 0.48}, "hirshfeld_spins": {"O82": 0.47, "O236": 0.44}, "hyperfine_couplings_MHz": [{"atom": "O82", "isotope": "O-17", "isotropic": -48.2, "principal_values": [-219.0, 36.7, 37.8]}, {"atom": "O236", "isotope": "O-17", "isotropic": -50.9, "principal_values": [-217.6, 32.3, 32.5]}, {"atom": "Al16", "isotope": "Al-27", "isotropic": -19.1, "principal_values": [-20.9, -18.8, -17.7]}, {"atom": "O234", "isotope": "O-17", "isotropic": -3.7, "principal_values": [-15.6, 2.3, 2.3]}], "localised_orbitals": [{"eV": 3.31, "spin": "down", "filling": 0.0, "share_on_the_near_atoms": 0.96, "largest_shares": {"O82": 0.44, "O236": 0.42}}], "included_correction_for_periodic_images_eV": 0.15, "near_atoms_angstrom": {"O197": [-0.15, 0.01, 0.44], "Si155": [0.38, -1.11, -0.68], "Al37": [-0.61, 1.9, 0.34], "O63": [0.37, -0.34, -2.11], "Al27": [-0.54, -0.14, 2.24], "O91": [-0.63, -2.33, -0.57], "O202": [1.9, -1.6, -0.37], "O101": [-1.49, 1.91, -1.14], "O100": [1.18, 2.34, 0.69], "O221": [-1.13, 1.5, 2.01], "O236": [1.03, -1.04, 2.58], "O168": [1.29, 2.14, -1.94], "Si139": [0.67, 1.02, -2.92], "Si153": [2.13, 2.59, -0.66], "O114": [3.19, -0.14, 1.51], "Si144": [-2.98, 1.39, -1.44], "Al12": [3.01, -1.87, 0.88], "Al48": [-0.44, -3.75, 0.4], "O67": [-0.25, -3.29, 2.13], "Al51": [2.34, 0.14, 3.17], "O82": [0.49, 0.38, 3.91], "Al35": [1.13, -2.86, 3.15], "O234": [2.62, -2.84, 2.26], "O227": [0.88, -4.69, -0.04], "O59": [-0.08, -2.41, 4.59], "Al16": [-0.03, -0.72, 5.22], "Al24": [2.33, -5.46, 0.29], "O183": [1.51, -4.33, 4.17]}}, "higher_forms_without_the_electronic_search": {"HSE06": [{"eV_higher": 0.28, "net_spin_moment_mu_B": 1, "new_bonds_angstrom": {"Al12–O102": 1.92, "Al27–O236": 1.79, "Al35–O59": 2.07, "Al35–O236": 1.84, "Al51–O236": 1.76}, "broken_bonds_angstrom": {"Al12–O114": 2.58, "Al28–O186": 2.4, "Al35–O227": 3.75, "Al51–O82": 3.52}}], "r²SCAN": [{"eV_higher": 0.2, "net_spin_moment_mu_B": 1, "new_bonds_angstrom": {"Al12–O102": 1.91, "Al27–O236": 1.8, "Al35–O59": 2.08, "Al35–O236": 1.84, "Al51–O236": 1.76}, "broken_bonds_angstrom": {"Al12–O114": 2.6, "Al28–O186": 2.42, "Al35–O227": 3.75, "Al51–O82": 3.49}}, {"eV_higher": 0.31, "net_spin_moment_mu_B": 1, "new_bonds_angstrom": {"Al12–O102": 1.93, "Al27–O236": 1.79, "Al35–O59": 2.03, "Al35–O236": 1.85, "Al44–O82": 1.85, "Al51–O236": 1.77}, "broken_bonds_angstrom": {"Al12–O114": 2.5, "Al35–O227": 3.76, "Al44–O56": 2.57, "Al51–O82": 3.33}}, {"eV_higher": 0.41, "net_spin_moment_mu_B": 1, "new_bonds_angstrom": {"Al27–O236": 1.73, "Al51–O236": 1.78}, "broken_bonds_angstrom": {"Al27–O82": 2.51}}]}}, {"charge": "−2", "formation_energy_eV": {"HSE06": 5.14, "HISS": 6.31, "r²SCAN": 3.18}, "in_HSE06": {"net_spin_moment_mu_B": 0, "atoms": [{"atom": "O236", "bonds_angstrom": {"Al51": 1.766, "Al27": 1.811, "Al35": 1.843}, "bond_angles_degrees": [116.1, 120.4, 123.5], "iao_charge": -0.91}, {"atom": "Al12", "bonds_angstrom": {"O202": 1.721, "O234": 1.733, "O120": 1.833, "O102": 2.009}, "bond_angles_degrees": [84.7, 88.9, 97.3, 110.5, 118.0, 146.4], "iao_charge": 1.37, "iao_charge_in_the_clean_stack": 1.39}, {"atom": "O114", "bonds_angstrom": {"Si135": 1.596, "Al51": 1.76}, "bond_angles_degrees": [131.9], "iao_charge": -0.9, "iao_charge_in_the_clean_stack": -0.88}, {"atom": "Al35", "bonds_angstrom": {"O234": 1.746, "O67": 1.772, "O236": 1.843, "O183": 1.86, "O59": 1.992}, "iao_charge": 1.33, "iao_charge_in_the_clean_stack": 1.36}, {"atom": "O227", "bonds_angstrom": {"Al24": 1.667, "Al48": 1.69}, "bond_angles_degrees": [145.7], "iao_charge": -0.97, "iao_charge_in_the_clean_stack": -0.91}, {"atom": "Al44", "bonds_angstrom": {"O167": 1.706, "O82": 1.756, "O223": 1.757, "O212": 1.759}, "bond_angles_degrees": [90.7, 99.7, 100.2, 113.1, 120.2, 122.4], "iao_charge": 1.37, "iao_charge_in_the_clean_stack": 1.36}, {"atom": "O56", "bonds_angstrom": {"Al31": 1.702, "Al10": 1.708}, "bond_angles_degrees": [125.6], "iao_charge": -0.94, "iao_charge_in_the_clean_stack": -0.87}, {"atom": "Al51", "bonds_angstrom": {"O89": 1.731, "O114": 1.76, "O236": 1.766, "O172": 1.816}, "bond_angles_degrees": [95.7, 100.3, 101.8, 109.3, 117.9, 129.9], "iao_charge": 1.33, "iao_charge_in_the_clean_stack": 1.36}], "new_bonds_angstrom": {"Al12–O102": 2.01, "Al27–O236": 1.81, "Al35–O59": 1.99, "Al35–O236": 1.84, "Al44–O82": 1.76, "Al51–O236": 1.77}, "broken_bonds_angstrom": {"Al12–O114": 2.31, "Al35–O227": 3.8, "Al44–O56": 2.89, "Al51–O82": 3.11}, "largest_move_of_a_host_atom_angstrom": {"within 5 Å": 1.29, "beyond": 0.66}, "included_correction_for_periodic_images_eV": 0.44, "near_atoms_angstrom": {"O197": [0.0, -0.02, 0.5], "Si155": [0.5, -1.14, -0.62], "Al37": [-0.55, 1.8, 0.34], "O63": [0.53, -0.28, -2.04], "O91": [-0.58, -2.32, -0.61], "Al27": [-0.5, -0.14, 2.44], "O101": [-1.49, 1.9, -1.12], "O202": [1.98, -1.8, -0.41], "O221": [-1.14, 1.47, 1.98], "O100": [1.24, 2.34, 0.69], "Si139": [0.75, 1.06, -2.87], "O236": [1.05, -1.0, 2.81], "O168": [1.32, 2.25, -1.93], "Si153": [2.22, 2.58, -0.62], "O114": [3.27, -0.36, 1.4], "Si144": [-3.01, 1.47, -1.45], "Al48": [-0.45, -3.75, 0.35], "O67": [-0.19, -3.33, 2.07], "Al51": [2.56, -0.1, 2.99], "Al12": [3.15, -2.53, 0.62], "Si135": [4.16, 0.58, 0.46], "O82": [-0.24, 0.49, 4.2], "Al35": [1.15, -2.82, 3.1], "O234": [2.65, -2.99, 2.22], "O89": [2.82, 1.6, 3.22], "O227": [0.8, -4.78, -0.13], "O59": [-0.18, -2.52, 4.55], "O172": [3.32, -1.25, 4.17], "O120": [4.82, -2.4, 1.37], "O102": [3.62, -4.36, -0.04], "O167": [-2.2, 2.18, 4.77], "Al44": [-0.88, 1.42, 5.55], "Al24": [2.24, 5.5, 0.3], "O183": [1.5, -4.3, 4.17], "O212": [0.54, 2.35, 5.98], "O223": [-1.07, -0.05, 6.5], "Al10": [-1.42, 4.55, 6.96], "O56": [-1.33, 3.1, 7.85], "Al31": [-0.55, 2.91, 9.35]}}, "higher_forms_without_the_electronic_search": {"HSE06": [{"eV_higher": 0.16, "net_spin_moment_mu_B": 0, "new_bonds_angstrom": {"Al12–O236": 1.93, "Al27–O236": 1.88, "Al35–O59": 1.94, "Al35–O236": 1.89, "Al51–O236": 1.94}, "broken_bonds_angstrom": {"Al35–O227": 3.62}}], "r²SCAN": [{"eV_higher": 0.14, "net_spin_moment_mu_B": 0, "new_bonds_angstrom": {"Al12–O236": 1.94, "Al27–O236": 1.88, "Al35–O59": 1.95, "Al35–O236": 1.9, "Al51–O236": 1.94}, "broken_bonds_angstrom": {"Al35–O227": 3.61}}, {"eV_higher": 0.5, "net_spin_moment_mu_B": 0, "new_bonds_angstrom": {"Al5–O89": 2.14, "Al12–O236": 1.72, "Al27–O236": 1.75, "Al51–O236": 1.77}, "broken_bonds_angstrom": {"Al12–O120": 2.96, "Al21–O172": 2.97, "Al51–O114": 2.7}}]}}], "to_add_to_HSE06's_formation_energies_eV": {"with O from amorphous SiO₂ that is in equilibrium with the element Si": 4.29}, "charges_tried_and_not_held": {"HSE06": {"+1": "the charge or a change of bonds went elsewhere in the stack"}}, "agreement_of_the_functionals": {"formation_energies_of_one_sign": "3 of 3"}, "run_times": ["r²SCAN relaxation in our DFT code, 27 runs (235 to 236 atoms): 40 to 596 s each on 16 vCPUs (AMD EPYC, AMD EPYC 9755, Intel Xeon, Intel Xeon 6975P-C).", "search of the defect's forms with the learned potential PET-MAD, 2 runs (236 atoms): 634 to 1,240 s each on 16 vCPUs (AMD EPYC, Intel Xeon).", "r²SCAN single point with a search for lower states in our DFT code, 5 runs (235 to 236 atoms): 67 to 271 s each on 16 vCPUs (AMD EPYC, Intel Xeon, Intel Xeon 6975P-C).", "r²SCAN rough single points on the proposed forms in our DFT code, 8 runs (236 atoms): 57 to 228 s each on 16 vCPUs (AMD EPYC, Intel Xeon).", "relaxations with a learned potential, and not DFT, 6 runs (236 atoms): 9 to 18 s each on one shared H100.", "HSE06 relaxation in our DFT code, 2 runs (235 to 470 atoms): 16 to 18 s each on one H200.", "HSE06 single point with a search for lower states in our DFT code (235 atoms): 25 s on one H200.", "HSE06 relaxation in our DFT code, 8 runs (236 atoms): 167 to 2,160 s each on 16 vCPUs (AMD EPYC, Intel Xeon).", "HSE06 single point with a search for lower states in our DFT code, 5 runs (236 atoms): 601 to 2,294 s each on 16 vCPUs (AMD EPYC, Intel Xeon, Intel Xeon 6975P-C).", "HISS single point with a search for lower states in our DFT code, 3 runs (236 atoms): 972 to 1,242 s each on 16 vCPUs (Intel Xeon).", "HISS single point with a search for lower states in our DFT code (235 atoms): 36 s on one H200.", "TASK single point with a search for lower states in our DFT code, 4 runs (235 to 236 atoms): 71 to 253 s each on 16 vCPUs (AMD EPYC, Intel Xeon).", "HSE06 relaxation in our DFT code, 2 runs (471 atoms): 762 to 1,193 s each on 32 vCPUs (Intel Xeon).", "HSE06 relaxation in our DFT code (471 atoms): 81 s on one H100."]}